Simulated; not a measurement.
{"formula": "Gd7YO12", "space_group": "I2_12_12_1", "property": "Mössbauer parameters", "of": {"nucleus": "155Gd"}, "method": {"name": "r²SCAN", "program": "dft", "known_error": "In our tests its isomer shifts missed 17 measured ones by 0.02 mm/s on average, of a range of 0.7."}, "notes": ["The parameters are for atoms at rest. Velocities are for the γ ray of 86.5 keV. The coupling is eQVzz, for the ground level's tabulated quadrupole moment Q of +1270 mb (Stone, IAEA, INDC(NDS)-0833, 2021). A site's number counts its element's sites in the structure's order.", "The isomer shift is against a source in SmPd₃, from the density at the nucleus by a straight line that is fitted to the measured shifts of 17 sites. Thirteen of those sites are in closely related silicides, and none is in an oxide. In our tests on three metals, Vzz was 0.4 to 1.6 times the measured one.", "Spin–orbit coupling is left out, which can move the gradients at and beside Gd. In our tests it moved some heavy elements' by next to nothing, and Bi's in Bi₂Se₃ by over half.", "The gradients are those of the magnetic state, whose order, uneven filling of the orbitals or slight distortion can give a site a gradient or an asymmetry that the structure's symmetry forbids.", "The remaining notes are on the crystal's structure and ground state.", "The gap in r²SCAN is typically 20 to 30% too narrow, by our tests.", "r²SCAN can choose the wrong magnetic order, or give one to a crystal that really has none."], "caution": "The crystal's structure or ground state is in some doubt; see the notes after the results.", "structure": {"cell": {"a": 10.778, "b": 10.773, "c": 10.782}, "sites": [["Gd", "4a", 0.2183, 0, 0.25], ["Gd", "4a", 0.7194, 0, 0.25], ["Gd", "4b", 0.25, 0.7814, 0], ["Gd", "4c", 0, 0.25, 0.2177], ["Gd", "4c", 0, 0.25, 0.7192], ["Gd", "8d", 0.0003, 0.0013, 0.9992], ["Y", "4b", 0.25, 0.2821, 0], ["O", "8d", 0.0988, 0.1401, 0.3707], ["O", "8d", 0.1013, 0.3574, 0.8716], ["O", "8d", 0.1293, 0.0992, 0.6412], ["O", "8d", 0.1298, 0.4003, 0.1392], ["O", "8d", 0.1407, 0.3711, 0.5994], ["O", "8d", 0.1423, 0.131, 0.098]], "relaxed_in": "r²SCAN", "starting_structure": "a guess, made by putting other elements into another crystal's structure, and relaxing or resizing it with learned potentials"}, "values": {"sites": {"Gd1": {"isomer_shift_mm_per_s": 0.49, "quadrupole_coupling_mm_per_s": -6.0, "Vzz_1e21_V_per_m2": -13.6, "asymmetry": 0.42, "Vzz_axis": "at 46° to its shortest bond (to O)"}, "Gd2": {"isomer_shift_mm_per_s": 0.49, "quadrupole_coupling_mm_per_s": -6.12, "Vzz_1e21_V_per_m2": -13.9, "asymmetry": 0.27, "Vzz_axis": "at 46° to its shortest bond (to O)"}, "Gd3": {"isomer_shift_mm_per_s": 0.49, "quadrupole_coupling_mm_per_s": -5.8, "Vzz_1e21_V_per_m2": -13.2, "asymmetry": 0.44, "Vzz_axis": "at 46° to its shortest bond (to O)"}, "Gd4": {"isomer_shift_mm_per_s": 0.49, "quadrupole_coupling_mm_per_s": -5.48, "Vzz_1e21_V_per_m2": -12.5, "asymmetry": 0.42, "Vzz_axis": "at 46° to its shortest bond (to O)"}, "Gd5": {"isomer_shift_mm_per_s": 0.49, "quadrupole_coupling_mm_per_s": -5.53, "Vzz_1e21_V_per_m2": -12.6, "asymmetry": 0.42, "Vzz_axis": "at 46° to its shortest bond (to O)"}, "Gd6": {"isomer_shift_mm_per_s": 0.51, "quadrupole_coupling_mm_per_s": 11.39, "Vzz_1e21_V_per_m2": 25.9, "asymmetry": 0.07, "Vzz_axis": "at 63° to its shortest bond (to O)"}}, "mean_isomer_shift_mm_per_s": 0.5}, "ground_state": {"method": "r²SCAN", "program": "dft", "energy_above_hull_meV_per_atom": 1, "magnetic_order": "ferrimagnetic", "kind_of_order_is_decided_in_this_method": false}, "notes_on_the_results": {"notes": ["No hyperfine field is given, since in our tests at Eu and Gd its contact part was 3 to 8 times the whole measured field.", "The remaining notes are on the crystal's structure and ground state.", "The magnetic order is undecided, since the lowest states are too close to rank with confidence."]}, "run_times": {"this_property": ["r²SCAN single point with electric field gradients (40 atoms, 72 k-points, spin-polarised): 2.0 min on 16 vCPUs (AMD EPYC)."]}}